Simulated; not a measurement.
{"material": "amorphous SiO₂/largely crystalline HfO₂ with an oxide layer of 50% Ac and 50% Sn", "family": "dipole layers between amorphous silica and largely crystalline hafnia", "design": {"dopant": "Ac", "codopant": "Sn", "share": 50}, "added_cations_1e14_per_cm2": {"Ac": 3.63, "Sn": 3.63}, "method": "Learned potentials made this structure. NEP89 quenched the two films, and PET-MAD relaxed them, and then, with every mass set to 25 u, melted the middle of the stack at 5000 K, held it at 3200 K for 4.5 ps, cooled it to 1400 K in 9 ps and then to 100 K, and relaxed it. r²SCAN at 500 eV (PAW, Γ point, dipole correction) then relaxed it for up to 12 steps, towards 0.12 eV/Å. Atoms tagged 0 stayed where the potentials put them, and those tagged 2 moved as one body. The undoped stacks' and crystalline oxides' values were calculated beforehand in the DFT code, with the same PAW files. A threshold shift is the vacuum step of a blank, which is the same stack with a layer of HfO₂, less this stack's.", "check_against_measurements": "This method missed its check: for six elements, differences between mean shifts were 0.32 V off, where 0.25 was allowed and predicting no change gives 0.44. That supports a large change's direction, and not its size. The other quantities are unchecked. No measured shift was compared for Ac. No measured shift was compared for Sn.", "limits": "There is no silicon channel, gate metal or fixed charge, and the layer was put at the interface by hand. The potentials have no explicit long-range electrostatics. PET-MAD's energies favour large dipoles more than r²SCAN's do, so it probably exaggerates differences between layers. The slab's free faces can set its gap. The melt's height is fixed by an assumed volume for each oxide, which the added thickness mostly repeats.", "note": "This is one small glass. Its step scatters from glass to glass by 0.6 to 1.2 V, depending on the layer, so only the mean of many is a prediction. A state's shares are as the DFT code divides it among the atoms, and another division would give other shares.", "zero_of_the_shifts": "The blank only adds HfO₂ to HfO₂, which should shift nothing, yet its vacuum step lies 0.26 ± 0.05 V from that of the stack with no layer, for an unknown cause. So the zero of these shifts is unsure by about that much, and those from the blank were mostly more negative than the measured ones.", "threshold_shift_of_all_cells_V": {"mean": -0.503, "standard_error": 0.077, "cells": 111, "mean_from_the_stack_with_no_layer": -0.244}, "r2SCAN": {"vacuum_step_hafnia_less_silica_eV": -1.085, "slab_gap_eV": 3.44, "highest_filled_state_shares": {"Si": 0.02, "O": 0.95, "Hf": 0.01, "Sn": 0.01, "Ac": 0.02}, "lowest_empty_state_shares": {"Si": 0.05, "O": 0.57, "Hf": 0.04, "Sn": 0.33, "Ac": 0.02}, "threshold_shift_V": -0.443, "largest_force_left_eV_per_angstrom": 0.092, "dopants": {"Ac": {"effective_coordination_number": 6.25, "oxygen_bond_angstrom": 2.562, "share_of_its_oxygens_on_Si": 0.39, "share_of_its_oxygens_on_Hf": 0.57}, "Sn": {"effective_coordination_number": 4.87, "oxygen_bond_angstrom": 2.033, "share_of_its_oxygens_on_Si": 0.53, "share_of_its_oxygens_on_Hf": 0.32}}, "Si_O_Si_bridges": 41, "oxygens_on_one_Si": 14, "O_O_bonds": 0}, "structure_from_the_learned_potentials": {"cell_angstrom": [10.5, 10.5, 29.0], "elements": "Si O O O O O O O O O Si O Si O O Si Si Si O O O O Si O O O O O Si O O Si O O O Si Si O O O O O O O O Si O Si O O Si Si Si O Si Si Si Si O O Si O O Si O O O Si O O Si O O O Hf Hf Hf O O Hf Hf O O O O Hf O O O Hf O O Hf O O O Hf O O Hf Hf Hf O Hf O O O O Hf O Hf O O O Hf Hf O O O O Hf O Hf O Hf O O O O Hf O O O O O O O Hf O O O O Hf Hf Sn O O Ac Ac O O Ac Sn Ac O O Sn O O O O O O Sn O O", "tags": "1011111110001011000010010010010011111100010010001011111110001100110001112112111111112222111212121212212112212222211121222121221212221121112112221111111111111111111111", "positions_angstrom": [[9.282, 4.95, 12.496], [1.604, 3.578, 8.463], [8.755, 1.822, 9.469], [0.421, 2.779, 10.64], [10.333, 4.154, 13.448], [6.065, 9.052, 10.133], [6.83, 10.105, 15.469], [5.862, 4.477, 10.01], [4.362, 0.348, 10.499], [5.848, 6.997, 8.826], [1.526, 3.075, 6.93], [8.261, 9.441, 5.199], [9.411, 2.352, 10.852], [1.726, 1.472, 6.865], [10.04, 6.278, 11.851], [0.686, 7.455, 11.638], [8.939, 3.014, 5.845], [4.393, 4.19, 6.872], [9.164, 0.213, 7.322], [5.529, 4.785, 5.814], [2.641, 10.484, 12.341], [5.599, 0.946, 6.028], [9.341, 0.075, 5.704], [0.5, 8.858, 12.503], [7.541, 5.536, 7.383], [2.897, 3.779, 6.267], [6.51, 3.395, 13.948], [0.413, 10.182, 5.443], [8.28, 0.438, 8.643], [2.101, 6.859, 12.19], [4.138, 5.215, 8.105], [7.196, 8.347, 5.831], [2.076, 4.769, 10.749], [8.499, 9.732, 9.631], [1.662, 0.085, 9.949], [1.466, 9.864, 13.349], [1.764, 9.091, 9.271], [7.951, 5.482, 13.321], [1.435, 9.415, 7.683], [3.192, 10.084, 5.794], [8.231, 4.339, 5.142], [8.874, 1.637, 14.479], [5.116, 2.912, 7.568], [6.744, 0.899, 8.357], [8.106, 7.206, 9.756], [7.1, 5.345, 5.824], [7.702, 2.66, 6.869], [7.386, 6.855, 8.327], [3.306, 8.627, 9.601], [7.171, 6.848, 5.144], [1.763, 3.384, 10.052], [5.02, 5.694, 9.407], [2.817, 0.718, 10.888], [8.684, 3.758, 11.43], [4.662, 9.539, 9.532], [7.63, 8.64, 10.458], [8.141, 9.162, 15.803], [1.708, 10.411, 6.426], [7.702, 8.119, 7.361], [9.097, 1.572, 5.053], [7.001, 4.856, 14.511], [5.493, 5.35, 15.031], [4.488, 10.1, 8.023], [6.295, 1.896, 7.166], [0.824, 7.999, 10.065], [2.268, 9.058, 14.501], [5.653, 8.899, 5.849], [4.717, 10.113, 6.414], [10.487, 3.394, 6.356], [2.889, 2.318, 10.601], [3.082, 5.676, 11.649], [4.116, 6.319, 10.596], [4.535, 6.047, 23.946], [9.399, 1.156, 11.905], [1.67, 4.71, 16.433], [5.974, 9.55, 22.42], [4.454, 2.448, 18.014], [6.652, 6.007, 20.055], [0.917, 0.704, 14.043], [10.099, 9.461, 18.556], [2.267, 7.728, 19.79], [1.148, 8.338, 17.881], [3.369, 2.597, 19.781], [1.067, 4.371, 18.345], [2.093, 6.049, 23.895], [0.723, 2.549, 22.414], [9.786, 9.549, 23.946], [4.859, 0.8, 22.128], [0.215, 6.055, 16.198], [7.224, 0.771, 19.852], [8.592, 9.738, 19.879], [10.108, 7.799, 22.132], [4.692, 9.578, 18.378], [4.86, 7.798, 22.133], [4.248, 2.121, 13.155], [10.109, 4.3, 22.13], [2.486, 8.186, 16.342], [2.093, 2.549, 23.888], [9.033, 7.508, 18.622], [8.64, 4.298, 23.523], [5.977, 2.549, 22.424], [10.317, 2.782, 18.48], [9.786, 6.048, 23.946], [7.411, 7.955, 19.771], [3.58, 5.993, 19.772], [4.859, 4.298, 22.132], [2.135, 0.797, 21.933], [4.17, 9.301, 16.349], [0.724, 6.05, 22.42], [2.093, 9.553, 23.893], [3.387, 4.296, 23.52], [7.344, 2.552, 23.902], [7.387, 4.294, 21.939], [8.862, 9.982, 17.043], [7.323, 4.135, 19.688], [2.382, 4.46, 19.876], [7.387, 0.804, 21.939], [0.818, 2.587, 20.265], [7.386, 7.799, 21.938], [4.534, 9.548, 23.944], [3.387, 0.797, 23.518], [8.439, 2.144, 18.914], [5.974, 6.048, 22.422], [7.888, 7.568, 16.11], [3.388, 7.797, 23.522], [7.344, 9.552, 23.893], [6.076, 9.585, 20.281], [2.137, 4.3, 21.934], [0.885, 9.476, 20.264], [8.638, 7.798, 23.522], [9.788, 2.547, 23.943], [10.108, 0.798, 22.128], [1.066, 6.124, 20.331], [6.269, 2.514, 20.379], [4.535, 2.546, 23.947], [3.386, 9.575, 19.958], [0.542, 0.835, 18.408], [2.178, 0.781, 19.763], [7.344, 6.05, 23.895], [5.976, 0.832, 18.203], [2.205, 3.482, 14.905], [2.136, 7.798, 21.938], [0.724, 9.549, 22.418], [8.64, 0.798, 23.523], [4.25, 3.67, 14.386], [8.875, 4.606, 18.462], [2.919, 6.297, 16.028], [4.705, 0.075, 14.279], [7.442, 2.03, 16.253], [3.414, 4.122, 17.531], [7.889, 4.733, 15.891], [5.898, 2.668, 11.495], [8.976, 6.137, 17.045], [5.049, 6.039, 17.498], [6.075, 3.817, 18.156], [6.174, 8.119, 18.248], [0.2, 2.481, 14.455], [4.857, 2.303, 15.925], [7.961, 8.8, 11.999], [9.106, 9.279, 14.503], [0.035, 3.004, 16.413], [6.56, 0.67, 12.821], [3.528, 7.839, 18.148], [8.375, 10.47, 13.116], [3.338, 0.736, 18.044], [3.895, 4.833, 12.75]]}, "structure_after_r2SCAN": {"cell_angstrom": [10.5, 10.5, 29.0], "elements": "Si O O O O O O O O O Si O Si O O Si Si Si O O O O Si O O O O O Si O O Si O O O Si Si O O O O O O O O Si O Si O O Si Si Si O Si Si Si Si O O Si O O Si O O O Si O O Si O O O Hf Hf Hf O O Hf Hf O O O O Hf O O O Hf O O Hf O O O Hf O O Hf Hf Hf O Hf O O O O Hf O Hf O O O Hf Hf O O O O Hf O Hf O Hf O O O O Hf O O O O O O O Hf O O O O Hf Hf Sn O O Ac Ac O O Ac Sn Ac O O Sn O O O O O O Sn O O", "tags": "1011111110001011000010010010010011111100010010001011111110001100110001112112111111112222111212121212212112212222211121222121221212221121112112221111111111111111111111", "positions_angstrom": [[9.181, 5.002, 12.413], [1.604, 3.578, 8.463], [8.778, 1.835, 9.408], [0.406, 2.792, 10.658], [10.203, 4.226, 13.402], [6.025, 9.047, 10.145], [6.711, 10.15, 15.305], [5.885, 4.532, 9.988], [4.32, 0.365, 10.489], [5.848, 6.997, 8.826], [1.526, 3.075, 6.93], [8.261, 9.441, 5.199], [9.381, 2.38, 10.808], [1.726, 1.472, 6.865], [9.969, 6.318, 11.78], [0.602, 7.498, 11.581], [8.939, 3.014, 5.845], [4.393, 4.19, 6.872], [9.164, 0.213, 7.322], [5.529, 4.785, 5.814], [2.549, 10.501, 12.28], [5.599, 0.946, 6.028], [9.341, 0.075, 5.704], [0.38, 8.918, 12.4], [7.541, 5.536, 7.383], [2.897, 3.779, 6.267], [6.438, 3.437, 13.907], [0.413, 10.182, 5.443], [8.28, 0.438, 8.643], [2.027, 6.922, 12.137], [4.138, 5.215, 8.105], [7.196, 8.347, 5.831], [2.0, 4.83, 10.695], [8.464, 9.735, 9.632], [1.634, 0.124, 9.901], [1.326, 9.927, 13.259], [1.737, 9.113, 9.264], [7.825, 5.536, 13.186], [1.435, 9.415, 7.683], [3.192, 10.084, 5.794], [8.231, 4.339, 5.142], [8.781, 1.671, 14.386], [5.116, 2.912, 7.568], [6.744, 0.899, 8.357], [8.098, 7.211, 9.753], [7.1, 5.345, 5.824], [7.702, 2.66, 6.869], [7.386, 6.855, 8.327], [3.272, 8.647, 9.61], [7.171, 6.848, 5.144], [1.729, 3.412, 10.05], [5.006, 5.714, 9.404], [2.776, 0.761, 10.853], [8.646, 3.794, 11.342], [4.633, 9.55, 9.538], [7.599, 8.637, 10.456], [8.01, 9.242, 15.702], [1.708, 10.411, 6.426], [7.702, 8.119, 7.361], [9.097, 1.572, 5.053], [6.884, 4.934, 14.399], [5.369, 5.437, 14.864], [4.488, 10.1, 8.023], [6.295, 1.896, 7.166], [0.775, 8.02, 10.009], [2.08, 9.098, 14.411], [5.653, 8.899, 5.849], [4.717, 10.113, 6.414], [10.487, 3.394, 6.356], [2.874, 2.359, 10.566], [3.003, 5.731, 11.598], [4.074, 6.346, 10.565], [4.272, 6.223, 23.807], [9.335, 1.174, 11.843], [1.532, 4.839, 16.294], [5.71, 9.726, 22.281], [4.277, 2.618, 17.923], [6.458, 6.172, 19.859], [0.812, 0.79, 13.922], [9.896, 9.61, 18.455], [2.051, 7.876, 19.663], [0.935, 8.474, 17.791], [3.132, 2.766, 19.667], [0.868, 4.527, 18.194], [1.83, 6.225, 23.756], [0.46, 2.725, 22.275], [9.522, 9.725, 23.807], [4.596, 0.976, 21.989], [0.094, 6.231, 16.099], [6.993, 0.935, 19.716], [8.356, 9.903, 19.742], [9.845, 7.975, 21.993], [4.461, 9.738, 18.252], [4.597, 7.974, 21.994], [4.139, 2.138, 13.09], [9.846, 4.476, 21.991], [2.274, 8.289, 16.254], [1.83, 2.726, 23.749], [8.835, 7.648, 18.516], [8.376, 4.474, 23.384], [5.713, 2.725, 22.286], [10.107, 2.951, 18.348], [9.522, 6.224, 23.807], [7.19, 8.122, 19.623], [3.348, 6.153, 19.684], [4.596, 4.474, 21.993], [1.872, 0.973, 21.794], [3.953, 9.424, 16.239], [0.461, 6.226, 22.281], [1.83, 9.729, 23.754], [3.124, 4.473, 23.381], [7.081, 2.728, 23.763], [7.124, 4.47, 21.8], [8.69, 10.108, 16.927], [7.114, 4.283, 19.542], [2.151, 4.627, 19.74], [7.124, 0.98, 21.8], [0.575, 2.769, 20.139], [7.123, 7.975, 21.799], [4.271, 9.724, 23.805], [3.124, 0.973, 23.379], [8.222, 2.32, 18.817], [5.71, 6.224, 22.283], [7.726, 7.657, 16.013], [3.125, 7.973, 23.382], [7.081, 9.728, 23.754], [5.83, 9.758, 20.152], [1.874, 4.476, 21.795], [0.642, 9.647, 20.154], [8.375, 7.974, 23.383], [9.524, 2.724, 23.804], [9.845, 0.974, 21.989], [0.82, 6.292, 20.194], [6.008, 2.678, 20.231], [4.271, 2.722, 23.808], [3.142, 9.736, 19.836], [0.334, 0.989, 18.288], [1.957, 0.95, 19.627], [7.081, 6.226, 23.756], [5.783, 0.983, 18.062], [2.055, 3.567, 14.793], [1.873, 7.974, 21.799], [0.461, 9.725, 22.279], [8.376, 0.974, 23.384], [4.12, 3.694, 14.296], [8.702, 4.759, 18.357], [2.771, 6.427, 15.899], [4.582, 0.015, 14.105], [7.269, 2.122, 16.12], [3.23, 4.275, 17.417], [7.763, 4.869, 15.784], [5.853, 2.685, 11.451], [8.849, 6.262, 16.94], [4.93, 6.223, 17.293], [5.896, 3.993, 18.01], [5.997, 8.334, 18.09], [0.082, 2.546, 14.377], [4.679, 2.427, 15.857], [7.942, 8.789, 11.99], [9.04, 9.324, 14.447], [-0.123, 3.12, 16.302], [6.491, 0.662, 12.672], [3.336, 7.976, 18.047], [8.293, 10.51, 13.062], [3.145, 0.911, 17.942], [3.791, 4.867, 12.687]]}, "run_times": ["melt and quench of 2 cells with the learned potential PET-MAD, 64 runs (166 atoms): 2,729 to 7,114 s each on 4 vCPUs (AMD EPYC, Intel Xeon).", "r²SCAN relaxation, 127 runs (166 atoms): 375 to 3,554 s each on 16 vCPUs (AMD EPYC, Intel Xeon).", "HSE06 single point, 3 runs (166 atoms): 745 to 1,917 s each on 16 vCPUs (AMD EPYC, Intel Xeon)."]}